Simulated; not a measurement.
{"formula": "Si", "space_group": "Fd-3m", "property": "the thermal expansion, the Grüneisen parameter, and the volume and bulk modulus when warm", "method": {"name": "quasi-harmonic phonons, starting from the crystal as relaxed in r²SCAN", "program": "The DFT code; the learned potential PET-OMAD; the learned potential PET-MAD; the learned potential PET-OMat", "settings": {"functional": "r2SCAN", "axes": false}, "run_in": "r²SCAN", "by_quantity": ["bulk modulus: r²SCAN, Reuss's bound at 300 K", "Grüneisen parameter, linear thermal expansion: r²SCAN, quasi-harmonic to first order, at 300 K", "heat capacity: r²SCAN, quasi-harmonic to first order, at constant pressure, with the electrons' part, if any, at 300 K", "mean linear thermal expansion: r²SCAN, quasi-harmonic to first order"], "in_general": "Phonons at a few wavevectors are calculated with the crystal pulled and pushed, after relaxing it in the chosen functional. Grüneisen's relation gives the expansion, at the volume of 0 K. Further anharmonicity and magnetic disorder are left out. For 50 simple crystals at 300 K, PBEsol and r²SCAN were typically 5–10% off measurement, and one time in ten a quarter off (Adachi, 2009; Corruccini and Gniewek, 1961; others). The DFT code gives the forces and stresses. Our own scripts take the compliance and the phonons by finite differences, and sum over the modes. Learned potentials, on structures that they relaxed, usually guide the choice of wavevectors and swelling.", "caveats": ["Learned potentials only chose its wavevectors and screened its stability.", "This first-order formula was chosen here over the full quasi-harmonic one because it matched measured expansions better, and this crystal may have been among those compared."]}, "caution": "Some of these results are doubtful; see the notes after them.", "structure": {"origin_choice": 2, "cell": {"a": 5.444}, "sites": [["Si", "8a", 0.125, 0.125, 0.125]], "relaxed_in": "r²SCAN", "starting_structure": "a measured one from the Crystallography Open Database"}, "values": {"mean_linear_thermal_expansion_at_300_K_by_r²SCAN_in_10⁻⁶/K": 2.9, "mean_linear_thermal_expansion_from_300_to_1000_K_by_r²SCAN_in_10⁻⁶/K": 3.9, "mean_Grüneisen_parameter_at_300_K_by_r²SCAN": 0.5, "thermal_pressure_coefficient_at_300_K_by_r²SCAN_in_MPa/K": 0.82, "Reuss_bulk_modulus_at_300_K_by_r²SCAN_in_GPa": "95.1 (and 97.0 at 0 K without vibrations)", "heat_capacity_at_constant_pressure_at_300_K_by_r²SCAN_in_J/(K·mol_of_atoms)": 19.8, "volume_at_300_K_with_vibrations_by_r²SCAN_in_Å³_per_atom": "20.29 (and 20.17 without them)", "mean_linear_thermal_expansion_at_300_K_in_the_full_quasi-harmonic_approximation_by_r²SCAN_in_10⁻⁶/K": 2.9, "share_of_the_positive_part_of_the_expansion_at_300_K_that_modes_with_a_negative_Grüneisen_parameter_cancel_by_r²SCAN_in_%": 28}, "notes_on_the_results": {"notes": ["Thermal expansion, quasi-harmonic to first order, in the DFT code with r²SCAN. The phonons are frozen waves at 6 special wavevectors, in supercells of up to 12 atoms, with the crystal pulled and pushed by up to 0.8%. The wavevectors were chosen by the learned potentials PET-OMAD and PET-MAD, which give 2.3 and 4.2 × 10⁻⁶/K for the mean coefficient, on structures that the potentials relaxed and DFT didn't. In our tests such a set typically missed a denser one's mean coefficient by 1%, and one time in ten by 4%.", "At 300 K the mean linear coefficient is 2.9 × 10⁻⁶/K. The mean coefficient is −0.2 at 100 K, 1.6 at 200 K, 3.5 at 400 K, 3.8 at 500 K, 4.1 at 700 K, 4.3 at 1000 K and 4.3 at 1300 K, and averages 3.9 from 300 to 1000 K. The modes and the stiffness are kept as at 0 K, so a real crystal's coefficient usually rises further when hot.", "At 300 K the coefficient is the mean Grüneisen parameter, 0.50, times the heat capacity, 1.62 J/(K cm³), over three times the bulk modulus, 95.4 GPa by Reuss's bound, all at the volume that zero-point motion gives at 0 K. The first two multiply to the thermal pressure coefficient, by which the pressure rises at fixed volume: 0.82 MPa/K. The full quasi-harmonic approximation, which lets the crystal soften as it swells and here, as a simplification, takes each frequency as a straight line in the strain, gives 2.9 × 10⁻⁶/K, and in insulators tends to overshoot.", "The lowest third of the modes, at 159 cm⁻¹ on average, have a Grüneisen parameter of −0.45, and add −1.0 × 10⁻⁶/K to the mean coefficient. For the middle third (366 cm⁻¹) those are 1.03 and 1.9, and for the highest (480 cm⁻¹) 1.25 and 2.0. In our test, a finer set of wavevectors typically moved such a parameter by under 0.1, but by up to 0.4, and a frequency by up to 6%.", "Modes with a negative Grüneisen parameter, which stiffen as the crystal swells, take 1.1 × 10⁻⁶/K from the mean coefficient, which is 28% of what the rest adds. They lie at 154 cm⁻¹ on average.", "Zero-point motion changes the static crystal's volume by +0.48%, and warming to 300 K by a further +0.08%, which makes 20.29 Å³ per atom. That takes the bulk modulus from the static crystal's 97.0 GPa to 95.1. The heat capacity at 300 K is 19.8 J/(K·mol of atoms) at constant volume, and 19.8 at constant pressure.", "The calculated modes' frequencies follow, in cm⁻¹ at the volume of 0 K, with each one's Grüneisen parameter under an even pressure in brackets. At q = (1/6, 1/6, 1/6), which stands for 7.4% of the zone: 2 × 78 (−0.22), 161 (1.07), 503 (0.99), 2 × 504 (1.05). At L, which stands for 3.7% of the zone: 2 × 118 (−1.34), 384 (0.37), 411 (1.61), 2 × 490 (1.22). At q = (1/2, 1/6, 1/6), which stands for 22.2% of the zone: 131 (−0.62), 158 (0.00), 255 (0.95), 464 (1.16), 478 (1.25), 490 (1.12). At q = (1/2, 1/2, 1/6), which stands for 22.2% of the zone: 139 (−0.73), 180 (−0.05), 311 (0.81), 422 (1.24), 477 (1.26), 488 (1.26). At q = (5/6, 1/6, 1/6), which stands for 22.2% of the zone: 156 (−1.25), 198 (−0.49), 347 (1.04), 420 (1.15), 460 (1.45), 472 (1.36). At q = (5/6, 1/2, 1/6), which stands for 22.2% of the zone: 182 (−0.47), 218 (−0.22), 334 (0.88), 383 (1.34), 466 (1.39), 475 (1.41). Here q is in the reciprocal axes of the conventional cell.", "In DFT the crystal is stable at the wavevectors that were calculated, near the volume that zero-point motion gives it, and hasn't been tested elsewhere. It is stable throughout the zone in the learned potentials PET-OMAD, PET-MAD and PET-OMat, on structures that the potentials relaxed and DFT didn't. Left out are defects, melting and other changes of phase, and any anharmonicity beyond the modes' shift with strain."], "on_the_method": {"caveats": ["The wavevectors were chosen by the learned potentials PET-OMAD and PET-MAD, which give 2.3 and 4.2 × 10⁻⁶/K for the mean coefficient, on structures that the potentials relaxed and DFT didn't. In our tests such a set typically missed a denser one's mean coefficient by 1%, and one time in ten by 4%.", "For the middle third (366 cm⁻¹) those are 1.03 and 1.9, and for the highest (480 cm⁻¹) 1.25 and 2.0. In our test, a finer set of wavevectors typically moved such a parameter by under 0.1, but by up to 0.4, and a frequency by up to 6%."]}}, "run_times": {"this_calculation": ["The learned potential PET-OMAD, relaxation, and quasi-harmonic phonons in supercells (2-atom unit cell): 27 s on 4 vCPUs (AMD EPYC).", "The learned potential PET-MAD, relaxation, and quasi-harmonic phonons in supercells (2-atom unit cell): 44 s on 4 vCPUs (AMD EPYC).", "The learned potential PET-OMat, relaxation, and quasi-harmonic phonons in supercells (2-atom unit cell): 30 s on 4 vCPUs (AMD EPYC).", "r²SCAN single point, 8 runs: from 1 s (2 atoms, 11×11×11 k-mesh) to 37 s (4 atoms, 648 k-points) on 4 vCPUs (Intel Xeon), summing to 87 s.", "r²SCAN single point, 18 runs (12 atoms): from 10 s (6×6×6 k-mesh) to 48 s (216 k-points) on 16 vCPUs (Intel Xeon), summing to 7.2 min.", "Together these used 2.1 vCPU-hours."]}}